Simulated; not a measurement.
{"formula": "Ba2IrPt3Sn4", "space_group": "P-4m2", "property": "plasma frequency and Fermi velocity", "method": {"name": "r²SCAN", "program": "The DFT code and BoltzTraP2 26.3.1", "known_error": "In our tests on 28 metals, its plasma frequencies missed the measured ones by 13% in the median and were mostly too high, most of all in the magnets Fe and FeSn, at 1.7 and 2.6 times the measured."}, "notes": ["BoltzTraP2 interpolated the bands from 228 irreducible k-points. The sums over the Fermi surface are at 300 K, without spin–orbit coupling. The plasma frequency is Drude's, unscreened. All electrons are taken to have one mean free path λ, which isn't calculated. Correlations that make electrons heavier are left out."], "structure": {"cell": {"a": 4.695, "c": 10.876}, "sites": [["Ba", "2g", 0, 0.5, 0.2465], ["Ir", "1a", 0, 0, 0], ["Pt", "1b", 0.5, 0.5, 0], ["Pt", "2g", 0, 0.5, 0.6272], ["Sn", "1c", 0.5, 0.5, 0.5], ["Sn", "1d", 0, 0, 0.5], ["Sn", "2g", 0, 0.5, 0.8791]], "relaxed_in": "r²SCAN", "starting_structure": "a calculated one from the Alexandria database"}, "values": {"plasma_frequency_eV": 4.05, "rms_fermi_velocity_1e5_m_per_s": 5.3, "resistivity_times_mean_free_path_1e-16_ohm_m2": 16.6, "lowest_plasma_frequency_eV": 2.38, "highest_plasma_frequency_eV": 4.67, "resistivity_times_mean_free_path_along_best_axis_1e-16_ohm_m2": 12.2, "resistivity_times_mean_free_path_along_worst_axis_1e-16_ohm_m2": 59.0}, "ground_state": {"method": "r²SCAN", "program": "dft", "energy_above_hull_meV_per_atom": 26, "magnetic_order": "none"}, "notes_on_the_results": {"notes": ["The plasma frequency is 4.67 eV in the ab plane and 2.38 along c, with a root mean square of 4.05. On their own k-mesh, these sums have 0.54 states per eV and atom at the Fermi level.", "The resistivity times λ is 12.2 × 10⁻¹⁶ Ω m² in the ab plane and 59.0 along c, with a harmonic mean of 16.6."]}, "run_times": {"this_property": ["r²SCAN single point with band energies (10 atoms, 196 k-points, bands at 40 k-points): 37 s on 4 vCPUs (AMD EPYC).", "r²SCAN single point with band energies, 4 runs (10 atoms, 196 k-points): from 14 s (bands at 93 k-points) to 39 s (bands at 320 k-points) on 16 vCPUs (AMD EPYC), summing to 1.7 min.", "BoltzTraP2, band interpolation and Boltzmann transport, 3 runs (10 atoms): from 4 s (7 bands, 40 irreducible k-points) to 11 s (8 bands, 228 irreducible k-points) on 4 vCPUs (Intel Xeon), summing to 25 s.", "Together these used 31 vCPU-minutes."]}}